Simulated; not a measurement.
{"material": "amorphous Si₅₈H₃₇O₅ at 1.886 g/cm³", "family": "covalent amorphous films", "design": {"base": "Si", "second": "O", "second_percent": 5, "third": "H", "third_percent": 37, "fourth": null, "fourth_percent": 0, "packing": 88}, "nominal_atomic_percent": {"H": 37.0, "O": 5.0, "Si": 58.0}, "method": "One cell of this glass, which learned potentials quenched from the melt and DFT then relaxed. One cell's values scatter about the glass's. Springs hindered gas molecules from forming while it was hot, and O from bonding to C or H. The density is an input. So fast a quench leaves far more dangling bonds than a real film has, and the composition may really crystallise or unmix. VASP then calculated the cells in r²SCAN+rVV10 at one k-point, without spin. A cell counts as relaxed if no force is over 0.15 eV/Å. A learned potential proposes how the ions follow a strain or a field, and directions in which it slides are pinned. That can leave one cell's modulus a fifth too high. The moduli are Voigt's averages, an upper bound. Neighbours are counted within 0.4 Å of the sum of their covalent radii but not across four-membered rings, and their means are over the atoms other than hydrogen. The mean bond length averages each kind of bond's median, and leaves out bonds to hydrogen. The formation energy is from the elements' crystals and molecules, whose runs had their own cutoff and k-meshes, with no correction. The electrons' responses are plain r²SCAN's. The spectrum is of independent electrons on a finer mesh, with the empty bands raised by HSE06's shift. The index is at 633 nm, from ε∞ in a finite field, with that spectrum's dispersion. A defect's absorption can pull a cell's index below √ε∞.", "check_against_measurements": {"summary": "Against measurements on deposited films, at their measured densities, this method's mean error, and its root-mean-square error in a change, were: Young's modulus 15% high and 31% (9 cases, and 4 with no value); index 31% high and 76% (10 cases, and 7 with no value); dielectric constant κ 4% low and 23% (13 cases, and 1 with no value). Over amorphous materials of all sorts, they were 1% high and 2% for 50 bond lengths, and 1% high and 13% for 53 coordination numbers. The index did no better than predicting no change. No formation energy or thermal conductivity was compared.", "properties": {"Young's modulus": {"bar": "missed, with an error in a change of 31%, against a bar of 22% and 143% for predicting no change", "least_change_taken_as_resolved": "37%"}, "dielectric constant κ": {"bar": "missed, with an error in a change of 23%, against a bar of 15% and 40% for predicting no change", "least_change_taken_as_resolved": "27%"}, "mean bond length": {"bar": "missed, with an error in a change of 2.7% among films, against a bar of 2% and 22% for predicting no change", "least_change_taken_as_resolved": "4%"}, "mean coordination number": {"bar": "missed, with an error in a change of 13% (15% among films), against a bar of 10% and 69% for predicting no change", "least_change_taken_as_resolved": "17%"}}, "failed": {"refractive index": "an error in a change of 76%, against a bar of 3.5% and 18% for predicting no change"}}, "doubts": ["Its gap in r²SCAN is under 0.25 eV on the spectrum's finer mesh, and defect levels often inflate such a cell's ε∞, which here is 7.7."], "atoms_in_the_cell": {"H": 50, "O": 7, "Si": 79}, "density_g_per_cm3": 1.886, "youngs_modulus_gpa": 50.628, "mean_coordination": 3.814, "mean_bond_length_angstrom": 2.273, "formation_energy_ev_per_atom": -0.049, "pressure_gpa": 1.304, "bulk_modulus_gpa": 33.535, "shear_modulus_gpa": 20.278, "electronic_dielectric_constant": 7.726, "hse06_gap_between_levels_at_gamma_ev": 0.774, "failures": [], "structure_from_the_learned_potential": {"cubic_cell_side_angstrom": 12.799, "positions_angstrom": {"H": [[3.901, 8.161, 12.732], [8.036, 3.656, 12.206], [2.971, 10.338, 0.304], [4.67, 11.646, 11.545], [7.421, 11.484, 4.399], [0.674, 4.888, 1.183], [9.042, 9.126, 8.922], [8.077, 12.329, 6.509], [2.171, 8.474, 1.561], [7.836, 6.459, 7.791], [7.794, 5.524, 1.403], [10.48, 1.933, 1.745], [8.732, 10.292, 5.884], [2.654, 4.933, 10.539], [9.969, 4.638, 0.92], [6.015, 3.287, 9.723], [12.464, 11.36, 8.543], [4.823, 11.639, 0.971], [6.112, 7.975, 1.18], [8.532, 8.009, 6.62], [2.864, 0.157, 1.76], [7.776, 0.132, 11.817], [10.48, 8.725, 6.627], [1.259, 1.737, 0.896], [9.077, 11.327, 10.318], [2.875, 2.75, 12.472], [10.479, 7.727, 0.478], [3.214, 2.344, 1.561], [8.011, 7.214, 12.774], [2.034, 11.845, 7.109], [4.584, 8.066, 5.504], [2.464, 5.499, 0.815], [1.984, 10.853, 9.029], [1.195, 9.582, 7.243], [9.11, 2.207, 10.738], [9.587, 9.31, 11.27], [0.142, 9.731, 11.369], [2.421, 0.171, 9.167], [0.922, 12.185, 0.689], [5.56, 0.594, 12.598], [12.437, 2.969, 2.107], [11.062, 11.12, 12.324], [0.469, 1.021, 10.931], [10.831, 11.994, 1.768], [8.178, 4.263, 10.097], [12.627, 10.661, 1.361], [4.55, 5.601, 11.155], [6.191, 1.017, 10.317], [0.541, 7.165, 1.792], [2.626, 0.821, 11.11]], "O": [[11.513, 7.34, 9.98], [12.268, 3.173, 11.918], [10.703, 4.893, 10.575], [11.584, 0.77, 0.001], [0.323, 5.61, 11.151], [8.962, 7.026, 10.355], [10.078, 5.916, 8.25]], "Si": [[4.609, 0.057, 4.76], [0.481, 9.616, 5.938], [7.739, 10.223, 0.692], [11.423, 0.89, 6.627], [12.635, 4.425, 2.307], [0.517, 0.471, 3.761], [10.602, 12.284, 0.335], [2.789, 9.801, 9.683], [1.419, 2.323, 4.932], [4.849, 9.238, 3.147], [6.315, 2.847, 1.854], [1.281, 11.075, 4.302], [7.341, 4.769, 2.608], [3.393, 8.216, 8.104], [12.238, 4.291, 10.735], [6.558, 7.47, 12.653], [6.202, 6.265, 3.979], [7.801, 0.102, 7.862], [10.571, 10.722, 3.913], [3.359, 2.104, 11.235], [8.472, 4.1, 5.849], [3.817, 5.38, 1.42], [8.307, 12.471, 0.331], [4.076, 4.49, 7.921], [7.661, 0.971, 2.22], [2.647, 8.893, 0.234], [6.584, 3.491, 12.467], [2.786, 3.724, 9.688], [5.577, 7.903, 8.831], [0.833, 4.528, 4.428], [10.285, 6.279, 9.806], [12.594, 10.171, 2.758], [4.171, 9.313, 6.227], [1.285, 8.793, 11.16], [6.4, 8.929, 10.81], [6.32, 4.929, 5.876], [8.083, 2.43, 7.476], [10.457, 5.238, 2.2], [8.676, 8.675, 10.293], [4.886, 3.024, 6.356], [5.791, 10.845, 1.781], [9.709, 1.766, 2.998], [11.204, 11.664, 7.799], [7.795, 9.151, 6.034], [7.012, 8.522, 3.953], [12.019, 1.597, 11.476], [5.351, 5.478, 12.405], [10.36, 2.574, 7.888], [10.326, 4.822, 7.048], [4.924, 10.78, 10.367], [4.637, 0.661, 7.03], [7.176, 3.927, 9.06], [9.539, 12.278, 9.268], [0.626, 3.565, 8.781], [3.698, 2.256, 4.487], [9.232, 3.93, 3.679], [12.265, 5.652, 6.01], [10.302, 7.576, 1.957], [6.497, 12.27, 3.527], [1.419, 0.446, 1.583], [0.727, 5.753, 7.981], [8.855, 9.368, 2.643], [11.019, 0.311, 4.316], [0.361, 7.534, 4.905], [10.243, 1.573, 10.006], [12.456, 7.903, 2.735], [6.469, 5.891, 8.006], [5.59, 1.625, 11.531], [4.094, 3.2, 2.382], [5.782, 11.863, 8.401], [0.732, 1.852, 7.109], [4.087, 6.913, 3.176], [2.377, 6.322, 4.743], [6.085, 9.755, 7.406], [3.572, 10.74, 4.494], [11.037, 10.015, 6.146], [0.304, 6.902, 10.104], [2.791, 6.206, 7.07], [2.399, 0.362, 7.701]]}}, "structure_relaxed_by_dft": {"cubic_cell_side_angstrom": 12.799, "positions_angstrom": {"H": [[3.926, 8.133, 12.56], [8.116, 3.661, 12.373], [2.952, 10.275, 0.297], [4.647, 11.661, 11.551], [7.395, 11.451, 4.401], [0.687, 4.805, 1.223], [9.025, 9.129, 8.899], [8.077, 12.406, 6.53], [2.207, 8.297, 1.453], [8.087, 6.58, 7.602], [7.719, 5.516, 1.471], [10.446, 1.962, 1.785], [8.691, 10.401, 5.837], [2.708, 5.051, 10.407], [9.907, 4.578, 1.019], [5.758, 3.582, 9.52], [12.472, 11.36, 8.588], [4.865, 11.68, 0.922], [6.085, 7.937, 1.202], [8.57, 8.121, 6.552], [2.87, 0.15, 1.841], [7.813, 0.191, 11.839], [10.505, 8.695, 6.67], [1.302, 1.74, 0.881], [9.05, 11.346, 10.384], [3.03, 2.926, 12.478], [10.462, 7.667, 0.477], [3.148, 2.345, 1.542], [8.032, 7.178, 12.793], [2.018, 11.863, 7.11], [4.642, 8.042, 5.472], [2.472, 5.479, 0.748], [2.095, 10.821, 8.937], [1.259, 9.503, 7.217], [9.171, 2.248, 10.792], [9.692, 9.275, 11.229], [0.161, 9.739, 11.259], [2.406, 0.17, 9.227], [0.958, 12.172, 0.687], [5.638, 0.584, 12.453], [12.38, 2.929, 2.207], [11.063, 11.156, 12.39], [0.51, 1.009, 10.97], [10.842, 12.052, 1.824], [7.97, 4.182, 10.283], [12.62, 10.679, 1.371], [4.607, 5.525, 11.149], [6.253, 1.158, 10.177], [0.534, 7.138, 1.769], [2.648, 0.918, 11.228]], "O": [[11.502, 7.332, 9.954], [12.311, 3.175, 11.921], [10.7, 4.881, 10.597], [11.62, 0.8, 0.061], [0.333, 5.623, 11.127], [8.951, 7.013, 10.332], [10.104, 5.858, 8.265]], "Si": [[4.583, 0.001, 4.766], [0.489, 9.622, 5.947], [7.768, 10.228, 0.639], [11.38, 0.838, 6.65], [12.608, 4.395, 2.34], [0.491, 0.476, 3.767], [10.614, 12.33, 0.391], [2.859, 9.778, 9.649], [1.413, 2.316, 4.959], [4.838, 9.249, 3.095], [6.272, 2.81, 1.877], [1.262, 11.07, 4.289], [7.275, 4.746, 2.672], [3.524, 8.174, 8.119], [12.237, 4.297, 10.752], [6.578, 7.461, 12.678], [6.143, 6.27, 4.018], [7.798, 0.119, 7.908], [10.571, 10.673, 3.944], [3.434, 2.174, 11.264], [8.394, 4.051, 5.897], [3.809, 5.372, 1.398], [8.322, 12.496, 0.347], [3.625, 4.265, 7.679], [7.632, 0.951, 2.239], [2.666, 8.823, 0.154], [6.646, 3.493, 12.511], [2.722, 3.731, 9.722], [5.692, 7.919, 8.882], [0.832, 4.519, 4.448], [10.278, 6.26, 9.814], [12.59, 10.152, 2.749], [4.17, 9.277, 6.192], [1.302, 8.793, 11.082], [6.461, 8.955, 10.887], [6.245, 4.981, 5.97], [8.033, 2.446, 7.583], [10.433, 5.232, 2.262], [8.716, 8.68, 10.289], [4.882, 2.943, 6.31], [5.8, 10.842, 1.727], [9.666, 1.758, 3.032], [11.193, 11.623, 7.855], [7.778, 9.239, 5.992], [6.991, 8.53, 3.945], [12.058, 1.586, 11.512], [5.386, 5.46, 12.418], [10.332, 2.524, 7.912], [10.317, 4.787, 7.043], [4.95, 10.773, 10.401], [4.61, 0.597, 7.038], [7.111, 4.042, 9.084], [9.534, 12.273, 9.322], [0.585, 3.581, 8.778], [3.684, 2.198, 4.44], [9.177, 3.917, 3.727], [12.232, 5.666, 5.983], [10.271, 7.56, 1.962], [6.471, 12.223, 3.52], [1.428, 0.446, 1.588], [0.718, 5.769, 7.943], [8.846, 9.369, 2.637], [10.989, 0.276, 4.327], [0.319, 7.552, 4.881], [10.27, 1.564, 10.048], [12.443, 7.885, 2.696], [6.758, 6.066, 7.974], [5.683, 1.679, 11.452], [4.048, 3.188, 2.349], [5.783, 11.858, 8.434], [0.69, 1.834, 7.136], [4.065, 6.926, 3.147], [2.342, 6.344, 4.69], [6.069, 9.764, 7.402], [3.546, 10.699, 4.463], [11.047, 9.989, 6.188], [0.296, 6.905, 10.059], [2.779, 6.266, 7.005], [2.374, 0.364, 7.755]]}}, "run_times": ["melt and quenches on learned NEPs in LAMMPS, and an anneal on PET-MAD-S 1.6, 6 runs (134 to 136 atoms): 5,579 to 7,730 s each on 4 vCPUs (AMD EPYC).", "r²SCAN+rVV10 relaxation in VASP, 6 runs (134 to 136 atoms): 1,006 to 2,780 s each on 16 vCPUs (AMD EPYC, Intel Xeon).", "r²SCAN response to a field in VASP, 3 runs (135 to 136 atoms): 1,773 to 4,320 s each on 16 vCPUs (AMD EPYC).", "r²SCAN+rVV10 force constants in VASP, 3 runs (135 to 136 atoms): 1,512 to 2,163 s each on 16 vCPUs (AMD EPYC).", "r²SCAN+rVV10 elastic constants in VASP, 6 runs (134 to 136 atoms): 1,696 to 3,259 s each on 16 vCPUs (AMD EPYC, Intel Xeon).", "HSE06 levels in VASP, 4 runs (134 to 136 atoms): 265 to 358 s each on 16 vCPUs (AMD EPYC).", "r²SCAN optical spectrum in VASP, 4 runs (134 to 136 atoms): 1,056 to 2,098 s each on 16 vCPUs (AMD EPYC, Intel Xeon).", "r²SCAN response to a field in VASP (again, by damped steps, as the Born charges had missed their sum rule) (136 atoms): 13,735 s on 16 vCPUs (AMD EPYC).", "r²SCAN response to a field in VASP, with no result: 312 s on 16 vCPUs (AMD EPYC)."]}